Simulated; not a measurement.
{"material": "amorphous SiO₂/largely crystalline HfO₂ with an oxide layer of 50% Dy and 50% Y", "family": "dipole layers between amorphous silica and largely crystalline hafnia", "design": {"dopant": "Dy", "codopant": "Y", "share": 50}, "added_cations_1e14_per_cm2": {"Dy": 3.63, "Y": 3.63}, "method": "Learned potentials made this structure. NEP89 quenched the two films, and PET-MAD relaxed them, and then, with every mass set to 25 u, melted the middle of the stack at 5000 K, held it at 3200 K for 4.5 ps, cooled it to 1400 K in 9 ps and then to 100 K, and relaxed it. r²SCAN in our DFT code at 500 eV (PAW, Γ point, dipole correction) then relaxed it for up to 12 steps, towards 0.12 eV/Å. Atoms tagged 0 stayed where the potentials put them, and those tagged 2 moved as one body. The undoped stacks' and crystalline oxides' values were calculated beforehand in our DFT code, with the same PAW files. A threshold shift is the vacuum step of a blank, which is the same stack with a layer of HfO₂, less this stack's. The learned potential is poor for open 4f shells, so it melted Y in place of Dy, and only the DFT relaxation tells the two apart. There Dy is trivalent, with its 4f electrons held in the core, so their levels are left out of the gap.", "check_against_measurements": "This method missed its check: for six elements, differences between mean shifts were 0.32 V off, where 0.25 was allowed and predicting no change gives 0.44. That supports a large change's direction, and not its size. The other quantities are unchecked. Measured with Dy alone, in other stacks: about −0.25 V from a 1 nm cap, of which an unknown share reached the interface (Van Elshocht et al., Journal of Vacuum Science and Technology B 27, 209, 2009). Measured with Y alone, in other stacks: −0.14 V for 0.1 nm of its oxide, and −0.22 V for 0.7 nm (Zheng et al., IEEE Transactions on Electron Devices, 2022).", "limits": "There is no silicon channel, gate metal or fixed charge, and the layer was put at the interface by hand. The potentials have no explicit long-range electrostatics. PET-MAD's energies favour large dipoles more than r²SCAN's do, so it probably exaggerates differences between layers. The slab's free faces can set its gap. The melt's height is fixed by an assumed volume for each oxide, which the added thickness mostly repeats.", "note": "This is one small glass. Its step scatters from glass to glass by 0.6 to 1.2 V, depending on the layer, so only the mean of many is a prediction. A state's shares are as our DFT code divides it among the atoms, and another division would give other shares.", "caution": "Some of these results are doubtful; see the notes after them.", "zero_of_the_shifts": "The blank only adds HfO₂ to HfO₂, which should shift nothing, yet its vacuum step lies 0.26 ± 0.05 V from that of the stack with no layer, for an unknown cause. So the zero of these shifts is unsure by about that much, and those from the blank were mostly more negative than the measured ones.", "threshold_shift_of_all_cells_V": {"mean": -0.301, "standard_error": 0.07, "cells": 128, "mean_from_the_stack_with_no_layer": -0.036}, "r2SCAN": {"vacuum_step_hafnia_less_silica_eV": -1.994, "slab_gap_eV": 3.298, "highest_filled_state_shares": {"Si": 0.03, "O": 0.96, "Hf": 0.01, "Dy": 0.01, "Y": 0.0}, "lowest_empty_state_shares": {"Si": 0.0, "O": 0.41, "Hf": 0.59, "Dy": 0.0, "Y": 0.0}, "threshold_shift_V": 0.153, "largest_force_left_eV_per_angstrom": 0.078, "dopants": {"Dy": {"effective_coordination_number": 5.44, "oxygen_bond_angstrom": 2.286, "share_of_its_oxygens_on_Si": 0.52, "share_of_its_oxygens_on_Hf": 0.62}, "Y": {"effective_coordination_number": 5.58, "oxygen_bond_angstrom": 2.284, "share_of_its_oxygens_on_Si": 0.5, "share_of_its_oxygens_on_Hf": 0.61}}, "Si_O_Si_bridges": 38, "oxygens_on_one_Si": 20, "O_O_bonds": 0}, "structure_from_the_learned_potentials": {"cell_angstrom": [10.5, 10.5, 29.0], "elements": "Si O O O O Si Si O O O Si O Si O O Si Si O Si Si O O O O O O O Si O O Si O O O O O O O Si O Si Si O O Si O Si O O O O Si O O O O Si O O O Si O O Si O O Si O O Si Si Si O O O O Hf O O Hf Hf O O O O O Hf O O O O O Hf O O O Hf O O O O O O Hf O O Hf Hf Hf O O O O O Hf O O Hf Hf Hf O O Hf O O Hf O O O O Hf Hf O O Hf O Hf O Hf Hf O Hf Hf O O Dy Y O O Dy O O O Y Y O O O Dy O Dy Y O O", "tags": "11111010010010001101010101001101001111001001101010010010000111100101101111211121121112111212112221221111212212122111111222222121212211222212222211111111111111111111", "positions_angstrom": [[8.231, 7.404, 12.32], [9.11, 6.957, 17.723], [2.631, 8.664, 10.473], [0.186, 8.407, 16.087], [0.106, 4.72, 12.092], [1.683, 9.349, 5.794], [9.01, 7.2, 9.362], [3.358, 4.165, 8.39], [4.925, 0.256, 5.552], [8.826, 8.824, 9.586], [9.61, 0.079, 5.978], [5.833, 0.377, 8.018], [2.986, 1.952, 11.212], [0.012, 7.313, 8.67], [5.95, 8.423, 5.222], [5.747, 9.278, 8.288], [8.501, 2.223, 9.96], [1.612, 2.767, 11.189], [7.364, 8.308, 6.066], [8.53, 1.86, 15.125], [2.105, 6.207, 7.637], [2.496, 6.997, 14.341], [8.967, 1.576, 5.8], [0.84, 3.474, 16.824], [4.511, 8.769, 7.343], [5.283, 8.75, 9.746], [7.072, 8.589, 7.65], [4.584, 9.181, 5.749], [9.94, 2.573, 14.705], [2.538, 0.449, 11.839], [1.116, 0.447, 8.099], [4.083, 2.519, 12.247], [8.209, 4.13, 6.49], [3.106, 8.949, 5.071], [1.51, 1.379, 15.563], [4.178, 5.416, 16.346], [7.52, 2.983, 14.442], [8.239, 9.042, 12.087], [8.014, 2.541, 6.722], [8.266, 6.064, 8.391], [9.229, 8.342, 16.728], [0.682, 6.831, 7.266], [0.907, 7.991, 6.187], [0.218, 9.418, 11.54], [9.192, 9.695, 10.915], [1.533, 2.036, 8.084], [0.924, 2.873, 15.259], [8.243, 2.182, 8.294], [1.42, 5.009, 9.875], [2.145, 10.183, 7.106], [6.48, 2.259, 6.315], [1.668, 9.848, 10.945], [10.131, 0.107, 7.536], [10.202, 5.732, 6.61], [8.954, 0.733, 10.513], [7.892, 6.78, 5.897], [8.597, 5.654, 6.841], [3.987, 2.076, 7.124], [8.492, 9.428, 5.659], [8.583, 6.692, 10.856], [0.557, 3.947, 10.803], [3.755, 6.462, 9.672], [7.287, 2.606, 11.013], [5.31, 1.259, 6.756], [0.48, 10.253, 5.1], [3.583, 1.876, 9.71], [3.064, 2.584, 8.322], [1.209, 0.096, 9.62], [4.441, 7.592, 11.95], [2.675, 5.5, 8.957], [4.059, 7.875, 10.452], [5.43, 6.452, 16.565], [7.944, 8.349, 15.819], [5.572, 1.0, 13.721], [2.063, 9.274, 22.115], [7.542, 7.437, 19.767], [7.417, 0.62, 18.223], [8.227, 0.426, 14.539], [9.062, 9.274, 22.114], [4.158, 0.391, 17.364], [1.769, 6.214, 19.599], [3.814, 8.948, 23.928], [3.724, 10.18, 20.374], [3.227, 7.498, 19.9], [4.06, 9.039, 18.049], [2.059, 1.302, 21.914], [2.16, 2.686, 20.06], [8.942, 4.448, 18.267], [2.586, 4.412, 19.043], [5.562, 4.023, 22.114], [5.439, 4.037, 18.458], [9.063, 4.026, 22.117], [5.805, 2.87, 20.035], [1.882, 3.761, 14.357], [3.812, 1.256, 23.868], [0.311, 6.508, 23.878], [3.814, 10.387, 22.397], [3.957, 2.991, 20.716], [7.313, 6.506, 23.873], [2.064, 4.026, 22.112], [0.288, 4.899, 20.333], [7.45, 10.02, 20.074], [5.514, 1.278, 18.814], [10.413, 5.301, 17.153], [0.315, 3.696, 23.927], [4.197, 2.286, 16.214], [5.562, 7.802, 23.504], [0.312, 10.389, 22.398], [3.783, 3.784, 17.418], [7.311, 3.697, 23.929], [0.192, 2.29, 19.445], [0.312, 8.95, 23.927], [9.06, 1.303, 21.917], [7.751, 2.171, 19.552], [6.197, 2.652, 12.77], [1.525, 6.408, 17.603], [9.772, 3.246, 10.076], [9.192, 3.458, 19.992], [7.393, 5.866, 18.543], [9.062, 7.803, 23.504], [9.064, 6.554, 21.92], [3.814, 6.506, 23.876], [5.562, 2.551, 23.503], [5.56, 1.302, 21.917], [0.312, 1.256, 23.87], [2.087, 9.273, 19.671], [7.311, 8.948, 23.928], [1.728, 9.913, 17.84], [5.56, 6.55, 21.92], [0.478, 7.75, 19.78], [9.063, 2.551, 23.503], [2.062, 7.804, 23.508], [6.165, 10.468, 16.816], [3.647, 10.116, 15.541], [0.313, 5.141, 22.405], [5.564, 9.273, 22.112], [3.813, 5.14, 22.402], [7.313, 1.255, 23.874], [9.142, 8.693, 19.896], [7.313, 5.138, 22.402], [2.061, 6.554, 21.923], [2.063, 2.551, 23.5], [7.314, 10.389, 22.4], [3.812, 3.697, 23.928], [9.31, 6.802, 13.348], [6.526, 9.637, 14.771], [4.555, 6.384, 13.602], [7.301, 4.65, 20.285], [9.847, 5.302, 15.356], [0.465, 1.108, 17.527], [6.859, 7.014, 13.113], [8.641, 1.647, 16.825], [0.285, 10.162, 20.313], [7.78, 5.34, 14.395], [0.757, 5.83, 13.726], [5.785, 4.51, 13.37], [5.604, 6.852, 18.143], [9.062, 9.564, 17.981], [2.406, 8.271, 16.153], [5.188, 7.575, 15.439], [3.461, 1.433, 14.308], [5.29, 8.425, 19.744], [2.754, 1.832, 18.384], [6.866, 5.644, 16.422]]}, "structure_after_r2SCAN": {"cell_angstrom": [10.5, 10.5, 29.0], "elements": "Si O O O O Si Si O O O Si O Si O O Si Si O Si Si O O O O O O O Si O O Si O O O O O O O Si O Si Si O O Si O Si O O O O Si O O O O Si O O O Si O O Si O O Si O O Si Si Si O O O O Hf O O Hf Hf O O O O O Hf O O O O O Hf O O O Hf O O O O O O Hf O O Hf Hf Hf O O O O O Hf O O Hf Hf Hf O O Hf O O Hf O O O O Hf Hf O O Hf O Hf O Hf Hf O Hf Hf O O Dy Y O O Dy O O O Y Y O O O Dy O Dy Y O O", "tags": "11111010010010001101010101001101001111001001101010010010000111100101101111211121121112111212112221221111212212122111111222222121212211222212222211111111111111111111", "positions_angstrom": [[8.651, 7.299, 12.285], [9.891, 6.729, 17.521], [2.783, 8.557, 10.797], [0.932, 7.786, 15.706], [-0.008, 4.473, 12.182], [1.683, 9.349, 5.794], [9.035, 7.177, 9.339], [3.358, 4.165, 8.39], [4.925, 0.256, 5.552], [8.821, 8.786, 9.608], [9.61, 0.079, 5.978], [5.833, 0.377, 8.018], [3.173, 1.958, 11.208], [0.012, 7.313, 8.67], [5.95, 8.423, 5.222], [5.747, 9.278, 8.288], [8.682, 2.17, 9.88], [1.846, 2.849, 11.24], [7.364, 8.308, 6.066], [9.187, 1.578, 14.833], [2.105, 6.207, 7.637], [3.139, 6.702, 14.109], [8.967, 1.576, 5.8], [1.686, 3.297, 16.475], [4.511, 8.769, 7.343], [5.296, 8.789, 9.749], [7.072, 8.589, 7.65], [4.584, 9.181, 5.749], [10.501, 2.476, 14.461], [2.665, 0.455, 11.814], [1.116, 0.447, 8.099], [4.426, 2.315, 12.168], [8.209, 4.13, 6.49], [3.106, 8.949, 5.071], [2.088, 1.212, 15.11], [4.948, 5.024, 15.984], [8.049, 2.618, 14.224], [8.404, 8.94, 12.096], [8.014, 2.541, 6.722], [8.266, 6.064, 8.391], [10.008, 8.017, 16.391], [0.682, 6.831, 7.266], [0.907, 7.991, 6.187], [0.327, 9.412, 11.507], [9.305, 9.657, 10.897], [1.533, 2.036, 8.084], [1.542, 2.751, 14.884], [8.243, 2.182, 8.294], [1.466, 5.061, 10.0], [2.145, 10.183, 7.106], [6.48, 2.259, 6.315], [1.803, 9.809, 10.96], [10.131, 0.107, 7.536], [10.202, 5.732, 6.61], [9.1, 0.682, 10.457], [7.892, 6.78, 5.897], [8.597, 5.654, 6.841], [3.987, 2.076, 7.124], [8.492, 9.428, 5.659], [8.785, 6.584, 10.818], [0.638, 3.885, 10.857], [3.772, 6.474, 9.629], [7.514, 2.587, 10.925], [5.31, 1.259, 6.756], [0.48, 10.253, 5.1], [3.645, 1.862, 9.672], [3.064, 2.584, 8.322], [1.411, -0.041, 9.564], [4.893, 7.353, 11.836], [2.675, 5.5, 8.957], [4.211, 7.791, 10.496], [6.17, 6.082, 16.294], [8.683, 8.102, 15.566], [6.129, 0.606, 13.429], [2.872, 8.821, 21.749], [8.305, 7.094, 19.482], [8.219, 0.245, 17.883], [8.979, 0.156, 14.183], [9.871, 8.821, 21.748], [5.024, 0.06, 16.973], [2.617, 5.798, 19.315], [4.623, 8.495, 23.562], [4.505, 9.795, 20.034], [4.066, 7.102, 19.569], [4.702, 8.75, 17.758], [2.868, 0.848, 21.548], [2.973, 2.171, 19.711], [9.764, 4.179, 17.893], [3.332, 3.946, 18.746], [6.372, 3.569, 21.748], [6.021, 3.516, 18.037], [9.872, 3.573, 21.751], [6.564, 2.489, 19.617], [2.346, 3.76, 13.969], [4.621, 0.802, 23.502], [1.121, 6.054, 23.513], [4.623, 9.934, 22.031], [4.748, 2.565, 20.382], [8.122, 6.053, 23.507], [2.873, 3.573, 21.746], [1.06, 4.531, 19.983], [8.296, 9.642, 19.696], [6.313, 0.822, 18.506], [11.208, 5.118, 16.815], [1.124, 3.243, 23.561], [4.793, 1.89, 15.805], [6.371, 7.348, 23.138], [1.121, 9.936, 22.032], [4.357, 3.418, 16.982], [8.12, 3.243, 23.563], [0.986, 1.939, 19.049], [1.121, 8.496, 23.561], [9.869, 0.849, 21.551], [8.546, 1.824, 19.154], [6.581, 2.41, 12.669], [2.429, 6.043, 17.322], [10.004, 3.122, 9.967], [9.997, 3.123, 19.575], [8.194, 5.569, 18.225], [9.871, 7.349, 23.139], [9.873, 6.1, 21.554], [4.623, 6.053, 23.51], [6.371, 2.097, 23.137], [6.369, 0.848, 21.552], [1.121, 0.803, 23.504], [2.894, 8.862, 19.255], [8.12, 8.494, 23.562], [2.282, 9.424, 17.457], [6.369, 6.096, 21.554], [1.315, 7.334, 19.456], [9.872, 2.098, 23.137], [2.871, 7.35, 23.142], [6.95, 10.144, 16.426], [4.281, 9.704, 15.269], [1.122, 4.688, 22.039], [6.373, 8.819, 21.746], [4.623, 4.686, 22.037], [8.122, 0.802, 23.509], [9.983, 8.299, 19.476], [8.122, 4.685, 22.036], [2.87, 6.1, 21.557], [2.872, 2.098, 23.134], [8.123, 9.936, 22.035], [4.622, 3.244, 23.562], [9.917, 6.87, 13.137], [7.315, 9.289, 14.354], [5.162, 6.1, 13.471], [8.064, 4.274, 19.885], [10.5, 5.12, 15.079], [1.241, 0.747, 17.135], [7.396, 6.802, 13.169], [9.385, 1.313, 16.5], [1.094, 9.759, 19.952], [8.542, 4.899, 13.994], [1.3, 5.813, 13.446], [6.38, 4.277, 13.242], [6.33, 6.424, 17.892], [9.931, 9.275, 17.595], [3.215, 7.858, 15.947], [5.772, 7.299, 15.324], [3.99, 0.842, 13.962], [6.074, 8.079, 19.414], [3.486, 1.332, 18.012], [7.638, 5.36, 16.099]]}, "notes_on_the_results": {"known_limit": "Where our DFT code holds a lanthanide's 4f shell in the core, it uses pslibrary's PAW files with an added f projector. That projector was set by agreement with VASP, so a repeat in VASP isn't wholly independent. "}, "run_times": ["melt and quench of 2 cells with the learned potential PET-MAD, 64 runs (164 atoms): 2,441 to 5,552 s each on 4 vCPUs (AMD EPYC, Intel Xeon).", "r²SCAN relaxation in our DFT code, 128 runs (164 atoms): 108 to 2,228 s each on 16 vCPUs (AMD EPYC, Intel Xeon).", "HSE06 single point in our DFT code, 4 runs (164 atoms): 458 to 1,429 s each on 16 vCPUs (AMD EPYC, Intel Xeon)."]}